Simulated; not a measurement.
{"series": "Bi adatoms on metals' bcc (211) faces", "what_changes": "the substrate's metal", "about": "These values are gathered from the members' own records, and the series may have further members that aren't given here. A pair of members is compared in the methods that have both. The methods disagree on it if two put it in opposite orders, each by more than any stated margin, and it's otherwise too close to tell if one is within that margin. Signs are counted likewise. A percentage is null where the mean size is within the margin. Agreement between methods doesn't show that they're right.", "quantities": [{"quantity": "barrier for hopping, in the easiest direction, in eV", "methods_and_checks": ["Plane-wave PAW in the DFT code. Sites and paths were searched on a learned potential that was corrected to each member's first method, and were converged in every semilocal one, while any hybrid's values are single points. A barrier for hopping is the highest saddle on the lowest route that was found from the adatom's lowest site to a copy of it, less that site's energy. On flat faces, mostly of metals, r²SCAN+rVV10's barriers have a median error of 26% against 87 measurements, which misses our mark of 20%."], "members": [{"member": "Mo(211)", "note": "Its own record lists a doubt.", "r²SCAN+rVV10": 0.44, "PBEsol": 0.413, "RPBE": 0.365}, {"member": "W(211)", "note": "Its own record lists a doubt.", "PBEsol": 0.331, "r²SCAN+rVV10": 0.355, "RPBE": 0.286}], "agreement": {"margin": 0.02, "all methods": {"on_each_member's_sign": {"agree": 2, "disagree": 0}, "on_each_pair's_order": {"agree": 1, "disagree": 0}}, "PBEsol against r²SCAN+rVV10": {"on_each_member's_sign": {"agree": 2, "disagree": 0}, "on_each_pair's_order": {"agree": 1, "disagree": 0}, "mean_difference": -0.0255, "mean_absolute_difference_as_percent_of_the_mean_size": 6.4, "mean_absolute_difference_in_changes_between_members_as_percent_of_their_mean_size": 3.5}, "RPBE against r²SCAN+rVV10": {"on_each_member's_sign": {"agree": 2, "disagree": 0}, "on_each_pair's_order": {"agree": 1, "disagree": 0}, "mean_difference": -0.072, "mean_absolute_difference_as_percent_of_the_mean_size": 18.1, "mean_absolute_difference_in_changes_between_members_as_percent_of_their_mean_size": 7.1}}}, {"quantity": "barrier for hopping, in any other direction, in eV", "methods_and_checks": ["Plane-wave PAW in the DFT code. Sites and paths were searched on a learned potential that was corrected to each member's first method, and were converged in every semilocal one, while any hybrid's values are single points. A barrier for hopping is the highest saddle on the lowest route that was found from the adatom's lowest site to a copy of it, less that site's energy. On flat faces, mostly of metals, r²SCAN+rVV10's barriers have a median error of 26% against 87 measurements, which misses our mark of 20%."], "members": [{"member": "Mo(211)", "note": "Its own record lists a doubt.", "r²SCAN+rVV10": 1.453, "PBEsol": 1.493, "RPBE": 1.222}, {"member": "W(211)", "note": "Its own record lists a doubt.", "PBEsol": 1.362, "r²SCAN+rVV10": 1.326, "RPBE": 1.112}], "agreement": {"margin": 0.02, "all methods": {"on_each_member's_sign": {"agree": 2, "disagree": 0}, "on_each_pair's_order": {"agree": 1, "disagree": 0}}, "PBEsol against r²SCAN+rVV10": {"on_each_member's_sign": {"agree": 2, "disagree": 0}, "on_each_pair's_order": {"agree": 1, "disagree": 0}, "mean_difference": 0.038, "mean_absolute_difference_as_percent_of_the_mean_size": 2.7, "mean_absolute_difference_in_changes_between_members_as_percent_of_their_mean_size": 3.1}, "RPBE against r²SCAN+rVV10": {"on_each_member's_sign": {"agree": 2, "disagree": 0}, "on_each_pair's_order": {"agree": 1, "disagree": 0}, "mean_difference": -0.223, "mean_absolute_difference_as_percent_of_the_mean_size": 16.0, "mean_absolute_difference_in_changes_between_members_as_percent_of_their_mean_size": 13.4}}}, {"quantity": "adsorption energy, in eV", "methods_and_checks": ["Plane-wave PAW in the DFT code. Sites and paths were searched on a learned potential that was corrected to each member's first method, and were converged in every semilocal one, while any hybrid's values are single points. An adsorption energy is from the clean slab and the free atom, and is negative where the atom binds. Against 26 measured adsorption energies of metal atoms, nearly all on metals, r²SCAN+rVV10's median error is 26% (0.53 eV; always guessing the measured median gives 15%), and it binds too strongly in 21. That misses our mark of 10%."], "members": [{"member": "Mo(211)", "note": "Its own record lists a doubt.", "r²SCAN+rVV10": -4.809, "PBEsol": -5.07, "RPBE": -4.055}, {"member": "W(211)", "note": "Its own record lists a doubt.", "PBEsol": -5.095, "r²SCAN+rVV10": -4.854, "RPBE": -4.101}], "agreement": {"margin": 0.02, "all methods": {"on_each_member's_sign": {"agree": 2, "disagree": 0}, "on_each_pair's_order": {"agree": 1, "disagree": 0}}, "PBEsol against r²SCAN+rVV10": {"on_each_member's_sign": {"agree": 2, "disagree": 0}, "on_each_pair's_order": {"agree": 1, "disagree": 0}, "mean_difference": -0.251, "mean_absolute_difference_as_percent_of_the_mean_size": 5.2, "mean_absolute_difference_in_changes_between_members_as_percent_of_their_mean_size": 44.4}, "RPBE against r²SCAN+rVV10": {"on_each_member's_sign": {"agree": 2, "disagree": 0}, "on_each_pair's_order": {"agree": 1, "disagree": 0}, "mean_difference": 0.754, "mean_absolute_difference_as_percent_of_the_mean_size": 15.6, "mean_absolute_difference_in_changes_between_members_as_percent_of_their_mean_size": 2.2}}}]}